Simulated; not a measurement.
{"formula": "TaMnIrZn", "space_group": "I-4m2", "property": "orbital make-up of the electronic states", "method": {"name": "r²SCAN, with Löwdin's projections of the states", "program": "our DFT code", "known_error": "In our tests on 61 crystals, our DFT code and VASP agreed within 0.05 eV on a centre and 1 point on a share nine times in ten, but another choice of orbitals often changes a share by 10 to 60% of itself, and typically moves a centre by 0.1 eV, or by 0.3 for an early metal's d and 0.7 for a metal's p."}, "notes": ["Our DFT code projects the states on free atoms' orbitals, made orthogonal by Löwdin's method, and our own script averages over energy, so counts and shares are approximate.", "A shell's centre is the mean energy of the middle 80% of its filled states, over all its element's atoms, and its marks are the means around their 10% and 90% points. Its count includes its share of the bonds, so a formally empty shell has one too.", "In our tests against measurement (in arXiv:1505.05245 and arXiv:2007.11150), r²SCAN put the d states of Zn and Cd 1.6 to 3.2 eV too high.", "Energies are from the Fermi level, and states are counted down to −12 eV, or −17 for Ta 5d and Zn 3d. A shell may have gaps between its marks, so its centre is a mean and needn't be a level. Weight in a distant band can pull a mark far out, and the centre too.", "Densities of states are of both spins, and are converged to about 5%, except beside narrow peaks and in dips. Those at the Fermi level are averaged over about 0.1 eV, so beside a steep edge they take in its tail.", "The rest of the states lies in shells that aren't named, such as most elements' outer s, or in no orbital, as between the atoms. Most metals' empty p shells aren't projected on, so their neighbours' counts and shares take in part of that weight.", "These states are calculated without spin–orbit coupling, which would split Ir 5d and Ta 5d.", "The remaining notes are on the crystal's structure and ground state.", "r²SCAN can give a metal moments that are too large, or that the real one lacks, and can choose the wrong order."], "values": {"filled_shells": {"Ta 5d": {"electrons_per_atom": 4.3, "centre_eV": -3.08, "lower_mark_eV": -6.0, "upper_mark_eV": -0.7}, "Mn 3d": {"electrons_per_atom": 5.7, "centre_eV": -3.07, "lower_mark_eV": -4.8, "upper_mark_eV": -0.9}, "Ir 5d": {"electrons_per_atom": 8.0, "centre_eV": -3.64, "lower_mark_eV": -5.7, "upper_mark_eV": -1.9}, "Zn 3d": {"electrons_per_atom": 9.9, "centre_eV": -7.53, "lower_mark_eV": -7.7, "upper_mark_eV": -6.8}}, "states_at_the_fermi_level_per_eV_per_atom": 0.1, "mean_states_per_eV_per_atom_in_ranges_from_the_fermi_level": {"−1.5 to 0 eV": 0.57, "−0.3 to 0 eV": 0.33, "0 to 0.3 eV": 0.38, "0 to 1.5 eV": 0.59}, "shares_at_the_fermi_level_percent": {"Mn 3d": 38, "Ta 5d": 32, "Ir 5d": 14, "Zn 3d": 1, "the rest": 15}, "states_at_the_fermi_level_per_eV_per_atom_of_its_element": {"Ta 5d": 0.13, "Mn 3d": 0.16, "Ir 5d": 0.059, "Zn 3d": 0.002}}, "structure": {"cell": {"a": 4.46, "c": 5.967}, "sites": [["Ta", "2a", 0, 0, 0], ["Mn", "2c", 0, 0.5, 0.25], ["Ir", "2d", 0, 0.5, 0.75], ["Zn", "2b", 0, 0, 0.5]], "relaxed_in": "r²SCAN", "starting_structure": "a calculated one from the Open Quantum Materials Database"}, "ground_state": {"method": "r²SCAN", "program": "our DFT code", "energy_above_hull_meV_per_atom": 61, "magnetic_order": "antiferromagnetic"}, "notes_on_the_results": {"notes": ["Within 1.5 eV of the Fermi level the density of states, per eV and atom and averaged over about 0.1 eV, is highest (1.02) at −1.30 eV. It stays above half of that from −1.63 to −1.12 eV, which reaches beyond those 1.5 eV. Within 1.5 eV of the Fermi level it is lowest (0.10) at the Fermi level.", "The remaining notes are on the crystal's structure and ground state.", "The crystal's relaxation began in space group F-43m with 4 atoms in the primitive cell, and didn't keep that symmetry."]}, "run_times": {"this_property": ["Our DFT code, r²SCAN single point with density of states (16 atoms, 7×7×7 k-mesh, 12×12×12 k-mesh for the density of states, spin-polarised): 2.6 min on 16 vCPUs (Intel Xeon)."]}}